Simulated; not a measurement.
{"formula": "PrNdO2S", "space_group": "P3m1", "property": "effective masses", "method": {"name": "r²SCAN without spin–orbit coupling or phonons, as the bare bands' conductivity masses, averaged over each edge's carriers at 300 K", "program": "Our DFT code and BoltzTraP2 26.3.1", "known_error": "We have no test with 4f electrons in the core, and in our tests against HSE06 with spin–orbit coupling, r²SCAN's mean masses were 8% off for the electrons of 12 semiconductors and 13% off for the holes of nine, which were mostly too light."}, "notes": ["A carrier's mass is the harmonic mean over directions.", "The distance to the next band is the least at one k-point, among the states within 0.1 eV of the edge.", "Real 4f levels, which are left out, can lie within the gap, and then take the place of a band edge.", "The remaining notes are on the crystal's structure and ground state.", "Pr and Nd are calculated as trivalent, with their 4f electrons held in the core, so those moments and levels are left out. Their PAW files are pslibrary's, regenerated with an added f projector that was set by agreement with VASP.", "Pr's filled 4f level can really lie above the anions' bands, and narrow the gap greatly.", "The gap in r²SCAN is usually too narrow, unless a real 4f level lies inside it."], "values": {"electron_mass_mₑ": 0.67, "electron_masses_by_direction_mₑ": {"in the ab plane": 0.61, "along c": 0.84}, "electron_density_of_states_mass_mₑ": 1.0, "effective_density_of_conduction_states_at_300_K_per_cm3": 2.7e+19, "conduction_bottom_at": "K", "distance_to_the_next_conduction_band_eV": 2.05, "hole_mass_mₑ": 1.3, "hole_masses_by_direction_mₑ": {"in the ab plane": 1.0, "along c": 3.3}, "hole_density_of_states_mass_mₑ": 2.8, "effective_density_of_valence_states_at_300_K_per_cm3": 1.2e+20, "valence_top_at": "A", "distance_to_the_next_valence_band_eV": 0.0}, "structure": {"cell": {"a": 3.992, "c": 6.866}, "sites": [["Pr", "1a", 0, 0, 0], ["Nd", "1b", "1/3", "2/3", 0.4389], ["O", "1a", 0, 0, 0.3508], ["O", "1b", "1/3", "2/3", 0.0929], ["S", "1c", "2/3", "1/3", 0.718]], "relaxed_in": "r²SCAN", "starting_structure": "a calculated one from the Open Quantum Materials Database"}, "ground_state": {"method": "r²SCAN", "program": "our DFT code", "energy_above_hull_meV_per_atom": 1, "magnetic_order_without_4f_moments": "none"}, "notes_on_the_results": {"notes": ["Two bands meet at the valence top, to within 5 meV."]}, "run_times": {"this_property": ["Our DFT code, r²SCAN single point with band energies, 6 runs (5 atoms, 144 k-points): from 7 s (bands at 8 k-points) to 17 s (bands at 165 k-points) on 4 vCPUs (Intel Xeon), summing to 87 s.", "BoltzTraP2, band interpolation and Boltzmann transport (5 atoms, 4 bands, 460 irreducible k-points): 39 s on 4 vCPUs (Intel Xeon).", "Together these used 8.4 vCPU-minutes."]}}